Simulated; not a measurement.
{"formula": "NiRhF6", "space_group": "Fm-3m", "property": "refractive index and optical absorption", "method": {"name": "r²SCAN+U by independent particles, moved to HSE06's gap, without excitons, local fields, phonons or spin–orbit coupling", "program": "dft", "known_error": "We have no test on magnets, and in our tests on 54 other crystals with direct gaps over 1.2 eV, it missed the refractive index measured below the gap by 3% on average."}, "notes": ["HSE06 can hold up moments and open a false gap in a compound that is really a metal, as many with one d electron or a mixed valence are.", "The onsets share the error of HSE06's gap. In our tests on 44 magnetic insulators of 3d metals, HSE06 missed the measured gap, mostly an edge of absorption, by 0.7 eV on average, and was usually too wide.", "Coordinates of k are in the reciprocal axes of the conventional cell.", "The remaining notes are on the crystal's structure and ground state.", "r²SCAN+U can choose the wrong magnetic order, or give one to a crystal that really has none."], "caution": "Some of these results are doubtful; see the notes after them.", "structure": {"cell": {"a": 7.786}, "sites": [["Ni", "4a", 0, 0, 0], ["Rh", "4b", 0.5, 0.5, 0.5], ["F", "24e", 0.2543, 0, 0]], "relaxed_in": "r²SCAN+U (U = 2.4 eV on Ni)", "starting_structure": "a calculated one from the Alexandria database"}, "values": {"refractive_index_at_long_wavelengths": 1.7, "electronic_permittivity": 2.89, "refractive_index_at_589_nm": 1.83, "abbe_number": null, "onset_of_direct_absorption_at_1_per_μm_eV": 2.1, "onset_above_band_gap_eV": 0.12, "onset_of_direct_absorption_at_10_per_μm_eV": 3.5, "direct_absorption_at_589_nm_per_μm": 1.2, "efficiency_of_an_ideal_solar_cell_0.5_μm_thick_by_direct_absorption_percent": 7.0}, "ground_state": {"method": "r²SCAN+U", "program": "dft", "energy_above_hull_meV_per_atom": 74, "magnetic_order": "ferromagnetic"}, "notes_on_the_results": {"notes": ["Every transition is moved up by 1.64 eV, which makes the least direct gap 2.04 eV, as in HSE06. The band gap in HSE06 is 1.98 eV, and without phonons nothing is absorbed between the two.", "The transition across r²SCAN+U's least direct gap, at a point near k = (1, 0.32, 0), is forbidden or nearly so: its Kane energy 2|p|²/m is under 0.01 eV. No transition at that point up to 3.0 eV higher has a mean Kane energy of 1 eV.", "Some polarisation reaches 1 per μm at 2.04 eV, and at 2.15 eV all of them do, a spread of 0.11 eV.", "Up to 9 eV, the mean ε₂, smoothed by 0.1 eV, has 5 peaks, of which the lowest in energy and the most prominent are 0.24 at 2.2 eV, 2.5 at 3.6 eV, 4.0 at 5.7 eV and 4.5 at 8.8 eV.", "Light of 589 nm lies above the direct gap, so the index there is the real part of a complex one, which we haven't tested and which can change fast with the wavelength. The mean index rises by 0.0119 from 656 to 486 nm, for an Abbe number of 69.8, which doesn't count, since the crystal absorbs at or near those wavelengths.", "Sunlight (AM1.5G) offers 15.0 mA/cm² above the band gap of 1.98 eV, of which a film 500 nm thick on a mirror, with no reflection at its front, absorbs 4.6 by direct transitions. With only the radiative loss of a perfect absorber with that gap, a film's efficiency would be 7.0%. That is as uncertain as the absorption near the edge.", "The shift exceeds the gap that it corrects, so the strength of the absorption near the edge is uncertain. Where that absorption is strong, the index is uncertain too, even at long wavelengths. In a magnet one shift for all transitions is crude, and those within an ion's own shell, which colour many such crystals, are missing. Its magnetic order, with its orbitals, has less symmetry than the given structure, and so adds to any difference between polarisations. Domains, or warmth, would average that part out.", "The order of its spins splits polarisations that the given structure makes alike, so the spread of the onsets is unsure, and the birefringence may owe something to that order.", "The remaining notes are on the crystal's structure and ground state.", "The crystal lies 74 meV per atom above another structure of this formula, one from the Materials Project in space group R-3.", "A distortion to a lower symmetry shifts atoms by up to 0.03 Å, which is averaged out in the structure that is given.", "The crystal has moments on Rh, which has no U, and in our tests on such compounds the gap in r²SCAN+U was typically a third of HSE06's.", "The ground state leaves out spin–orbit coupling, which is strong on Rh, and can change or remove the moments, and with them the order and any gap."]}, "run_times": {"this_property": ["HSE06 single point with band energies (8 atoms, 75 k-points, bands at 6 k-points, spin-polarised): 22 s on 16 vCPUs (AMD EPYC).", "r²SCAN+U single point with independent-particle optics (8 atoms, 7×7×7 k-mesh, 76 bands, k·p interpolation between the k-points, spin-polarised): 55 s on 4 vCPUs (AMD EPYC).", "r²SCAN+U single point with independent-particle optics (8 atoms, 7×7×7 k-mesh, 1 k-point for the optics, 20 empty bands, spin-polarised): 30 s on 4 vCPUs (AMD EPYC).", "Together these used 12 vCPU-minutes."]}}